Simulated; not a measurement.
{"formula": "Cs3CaF7", "space_group": "Cm", "property": "relaxed structure and formation energy", "method": {"name": "r²SCAN", "program": "dft", "known_error": "On oxides and halides in our tests, it missed measured formation enthalpies by 0.07 eV per atom and volumes by 1% on average. Its competing phases and elements may have used any of our builds. Put on one zero, their energies agreed within 0.13 meV per atom in nine of ten, but about one magnetic run in fifty ended in another state."}, "notes": ["DFT took every step of the relaxation. No distortion of lower symmetry was looked for, except any that an order of spins or orbitals brings, so the crystal may be unstable against one.", "The hull is built from a list of measured and predicted phases of these elements, in the same method. Most of those were relaxed by a learned potential and then loosely by DFT, which in a few left the potential's cell as it was.", "A label such as Cs1 counts that element's sites, in the structure's order.", "The formation energy is relative to bcc Cs, fcc Ca and F₂ molecules.", "Our list of phases has no other structure of this formula, so none was compared.", "Its gap is called direct or indirect in the zone of the magnetic cell, which is twice as large as the crystal's primitive cell and folds its bands.", "Where the moments lie on non-metals, the gap in r²SCAN can be far narrower than a hybrid functional's.", "r²SCAN can choose the wrong magnetic order, or give one to a crystal that really has none."], "caution": "Some of these results are doubtful; see the notes after them.", "structure": {"cell": {"a": 9.47, "b": 10.126, "c": 6.974, "beta": 128.24}, "sites": [["Cs", "2a", 0, 0, 0], ["Cs", "4b", 0.0077, 0.2748, 0.5613], ["Ca", "2a", 0.5717, 0, 0.1361], ["F", "2a", 0.3953, 0, 0.244], ["F", "2a", 0.6525, 0, 0.9007], ["F", "2a", 0.8408, 0, 0.4932], ["F", "4b", 0.1099, 0.2709, 0.2124], ["F", "4b", 0.3911, 0.188, 0.8853]], "relaxed_in": "r²SCAN", "before_relaxation": {"source": "a calculated one from the Alexandria database", "space_group": "Cm", "cell": {"a": 9.571, "b": 10.238, "c": 7.1, "beta": 128.54}, "sites": [["Cs", "2a", 0, 0, 0], ["Cs", "4b", 0.0053, 0.2759, 0.558], ["Ca", "2a", 0.5679, 0, 0.1298], ["F", "2a", 0.3919, 0, 0.2403], ["F", "2a", 0.6566, 0, 0.9041], ["F", "2a", 0.8381, 0, 0.491], ["F", "4b", 0.1054, 0.2717, 0.2122], ["F", "4b", 0.3855, 0.1859, 0.8723]]}}, "values": {"formation_energy_eV_per_atom": -2.727, "energy_above_hull_meV_per_atom": 91, "cohesive_energy_eV_per_atom": 3.66, "band_gap_eV": 1.14, "gap_is_direct": false, "least_direct_gap_eV": 1.15, "density_g_per_cm3": 3.62, "volume_Å3_per_atom": 23.88, "magnetic_order": "antiferromagnetic", "kind_of_order_is_decided_in_this_method": false, "net_moment_μB_per_formula_unit": 0.0, "dimensions_of_bonding": 3, "is_polar": true, "nearest_neighbours_Å": {"F–F": 1.95, "Ca–F": 2.2, "Cs–F": 2.86}, "neighbours": {"Cs1 and Cs2": "7 F at 2.86 to 3.27 Å", "Ca": "7 F at 2.20 to 2.43 Å", "F1, F2 and F3": "1 Ca at 2.20 to 2.22 Å and 3 Cs at 2.86 to 3.09 Å", "F4 and F5": "1 F at 1.95 Å, 1 Ca at 2.36 to 2.43 Å and 3 Cs at 2.98 to 3.27 Å"}, "lowest_mixture_of_other_formulas": [{"formula": "CsF2", "space_group": "I4/mmm", "share_of_atoms": 0.545, "formation_energy_eV_per_atom": -2.049, "structure_is_from": "Alexandria"}, {"formula": "CsCaF3", "space_group": "Pm-3m", "share_of_atoms": 0.455, "formation_energy_eV_per_atom": -3.74, "structure_is_from": "the Materials Project"}], "energy_above_that_mixture_meV_per_atom": 91}, "notes_on_the_results": {"notes": ["The lowest orders that were compared lie within 1 meV per magnetic atom of each other, so in this method the crystal would order only below about 10 K, if at all, unless other pairs of spins couple more strongly.", "Started from a learned potential's guess instead, DFT relaxes the crystal into another form, which isn't clearly lower.", "The magnetic order is undecided, since the lowest states are too close to rank with confidence.", "The gap depends on the order: in r²SCAN and on the same k-points, another state, with a net moment of 2.0 μB per formula unit, has a gap that is 0.17 eV narrower."]}, "run_times": {"relaxation_and_ground_state": ["The learned potential PET-MAD, first guess at the structure, which DFT may not use (11 atoms): 23 s on 4 vCPUs (AMD EPYC).", "r²SCAN single point, 8 runs (11 atoms): from 12 s (48 k-points, light settings) to 40 s (48 k-points, spin-polarised, light settings) on 4 vCPUs (Intel Xeon), summing to 2.9 min.", "r²SCAN single point, 8 runs (spin-polarised): from 4 s (22 atoms, 24 k-points, light settings) to 13 s (11 atoms, 150 k-points) on 16 vCPUs, summing to 64 s.", "r²SCAN relaxation, 3 runs (11 atoms): from 13 s (36 k-points, spin-polarised, 5 steps) to 21 s (75 k-points, spin-polarised, 3 steps) on 16 vCPUs (Intel Xeon), summing to 51 s.", "r²SCAN single point, 4 runs (11 atoms, 48 k-points, spin-polarised, light settings): 27 to 50 s each on 4 vCPUs (Intel Xeon), summing to 2.6 min.", "r²SCAN single point, 6 runs (22 atoms, 24 k-points, spin-polarised, light settings): 6 to 46 s each on 16 vCPUs, summing to 2.2 min.", "r²SCAN single point with band energies, 2 runs (22 atoms, 80 k-points, spin-polarised): 27 s (bands at 52 k-points) and 81 s (bands at 55 k-points) on 16 vCPUs.", "Together these used 2.0 vCPU-hours."]}}